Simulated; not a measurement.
{"formula": "Be2Sn2As3P", "space_group": "C2", "property": "band gap under pressure", "method": {"name": "r²SCAN, from cells of slightly less and more volume with the shape and atoms relaxed, at 0 K", "program": "dft", "known_error": "In our tests of r²SCAN on nine mostly stiff crystals without moments, the gap's dE/d ln V was on average 1.0 eV from the measured one and its dE/dP 7 meV per GPa, though a soft crystal's error per GPa can be many times that."}, "notes": ["The slopes leave out spin–orbit coupling, which can change them."], "structure": {"cell": {"a": 12.473, "b": 5.562, "c": 5.561, "beta": 116.28}, "sites": [["Be", "4c", 0.1214, 0, 0.3804], ["Sn", "4c", 0.1241, 0.4876, 0.87], ["As", "2a", 0, 0.7955, 0], ["As", "4c", 0.2499, 0.7439, 0.6952], ["P", "2b", 0, 0.1954, 0.5]], "relaxed_in": "r²SCAN", "starting_structure": "a calculated one from the Open Quantum Materials Database"}, "values": {"gap_slope_with_pressure_meV_per_GPa": -19.8, "gap_slope_with_log_volume_eV": 1.4, "least_direct_gap_slope_with_log_volume_eV": 1.78, "hydrostatic_bulk_modulus_GPa": 70.6}, "ground_state": {"method": "r²SCAN", "program": "dft", "energy_above_hull_meV_per_atom": 3, "band_gap_eV": 0.99, "band_gap_with_spin_orbit_eV": 0.9, "magnetic_order": "none"}, "notes_on_the_results": {"notes": ["With 2% less and more volume (steps of 0.02 in ln V), and the shape and atoms relaxed, the pressure changes by +1.47 and −1.35 GPa, which is a bulk modulus of 70.6 GPa. Each 1% of volume changes a by 0.34%, b by 0.32% and c by 0.33%, and the angles too.", "The r²SCAN gap changes by −29 meV when squeezed and by +27 meV when stretched, so dE/d ln V is 1.40 eV and dE/dP is −19.8 meV per GPa.", "The least direct gap changes by −37 meV when squeezed and by +34 meV when stretched, so its dE/d ln V is 1.78 eV and its dE/dP is −25.2 meV per GPa.", "The remaining notes are on the crystal's structure and ground state.", "At its size, the gap in r²SCAN is typically 20 to 40% too narrow, by our tests, and can be under half the real one."]}, "run_times": {"this_property": ["r²SCAN relaxation in a fixed cell, 7 runs (8 atoms, 245 k-points): from 9 s (1 step) to 38 s (5 steps) on 16 vCPUs, summing to 2.3 min.", "r²SCAN single point with band energies, 3 runs (8 atoms): from 13 s (48 k-points, bands at 67 k-points) to 19 s (128 k-points, bands at 79 k-points) on 4 vCPUs (AMD EPYC), summing to 50 s.", "Together these used 40 vCPU-minutes."]}}